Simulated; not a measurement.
{"fragment": "CH3CCHCC", "formula": "C5H4", "face": "Mo(321)", "about": "Part of a network of reactions for the thermal atomic layer deposition of Mo on itself. The slab was cut from the crystal at rev-vdW-DF2's lattice (a = 3.149 Å), and is 8.2 Å thick, with its lowest 45% of atoms held. It has narrow (110) terraces, between close-packed steps. In rev-vdW-DF2's tests of this slab with Cl, CO and an adatom, a finer k-mesh than the energies' moved an energy of adsorption by up to 0.02 eV (0.9%), a wider cell (where the site was the same) by 0.010 eV (0.5%), and more held layers by 0.007 eV (0.4%), where the percentages are of those energies' mean size.", "method": "Plane-wave PAW DFT. rev-vdW-DF2 made the structures and vibrations, from starts that learned potentials proposed, and r²SCAN+rVV10, optB88-vdW and RPBE are single points on those structures. optB88-vdW is close kin to rev-vdW-DF2, so their agreement shows little, and RPBE has no dispersion, so it binds large fragments too weakly. A star marks what is adsorbed. Each fragment is alone in its cell on a clean face, where a film that grows is crowded and rough. Energies are electronic, with no zero-point energy unless they say so. The slab is Mo66, with its lowest 30 atoms held, in a cell of 1.11 nm² by 25 Å, with a dipole correction. Its k-mesh is 2×2 shifted for structures and 3×3 for energies, which are extrapolated from a Gaussian smearing of 0.2 eV. Each energy had a search for lower electronic states. rev-vdW-DF2's also tested for a magnet, and the other methods have spin only where it found one. Free molecules and solids were relaxed in rev-vdW-DF2 too, in cells and meshes of their own, and each method has one cutoff for them and the slab. Atoms count as bonded within 1.22 times the sum of their covalent radii plus 0.1 Å, and hollows of different stacking aren't told apart. Wavenumbers are with the slab held still, so by the reduced mass the stretch of a bond to one of its atoms is too low, by up to about half where that atom is much the lighter.", "search": "The learned potential PET-MAD relaxed 112 starts, which were made by docking it at random sites. It then tried 96 changes to the lowest. Another learned potential relaxed 144 more starts. DFT relaxed 5 of the proposed structures.", "known_errors": ["Against 9 binding energies of H, O and small molecules on Ru, Rh and Ir, derived from measurements, the mean absolute error was 0.33 eV (29% of the mean size) in rev-vdW-DF2, 0.49 (43%) in r²SCAN+rVV10, 0.33 (29%) in optB88-vdW and 0.29 (25%) in RPBE. In rev-vdW-DF2, all of them were too strong. RPBE's error is mostly that of NH₃ and two alkanes, which it binds too weakly or not at all. In rev-vdW-DF2, 7 differences between them of over 0.2 eV (0.61 on average) were 25% off, and 100% had the right sign. So rev-vdW-DF2 missed our pass mark (0.2 eV and 25%, with differences under 50% off and 85% right in sign). Trends between faces are barely tested. No measured case had a halogen, a precursor or a large ligand, or was on Mo or a compound.", "A random 75 early fragments were searched again, about three times as hard and from another seed. In rev-vdW-DF2 that found a state over 0.1 eV lower (3% of a mean formation energy) in 6 of them, by at most 0.8 eV. The larger ones among them had had about 50 to 65 starts on PET-MAD, where later ones have 112."], "first_starts_that_became_something_else_on_PET-MAD": {"CH3CCCC* + H*": 1, "CH3C(C)CHC*": 1, "[CH3][C]1[C]2[C][CH]12*": 1}, "formation_energy_eV": {"reaction": "5 CH4(g) → CH3CCHCC* + 8 H2(g)", "rev-vdW-DF2": 3.4, "r²SCAN+rVV10": 3.87, "optB88-vdW": 3.55, "RPBE": 5.12, "range": "1.72 eV, 43% of their mean size (0.47 eV without RPBE)", "signs": "agree"}, "in_rev-vdW-DF2": {"bonded": "C to 3 Mo (×3); C to 2 Mo", "bonds_to_the_slab_Å": {"C1–Mo(s)": [2.07, 2.17, 2.27], "C2–Mo(s)": [2.18, 2.3, 2.33], "C3–Mo(s)": [2.31, 2.35], "C5–Mo(s)": [2.16, 2.23, 2.49]}, "own_bonds_Å": {"C1–C2": 1.42, "C2–C3": 1.44, "C3–H4": 1.1, "C3–C5": 1.48, "C5–C6": 1.51, "C6–H7": 1.1, "C6–H8": 1.1, "C6–H9": 1.1}, "bader_charge_e": -1.96, "bader_charges_e": {"C1": -0.75, "C2": -0.54, "C3": -0.21, "H4": 0.07, "C5": -0.58, "C6": 0.03, "H7": -0.0, "H8": 0.01, "H9": 0.01}, "work_function_eV": {"clean": 4.45, "with_it": 4.19}, "d_band_centre_of_the_bonded_atoms_when_clean_eV": -0.19, "largest_move_of_a_slab_atom_Å": 0.3, "wavenumbers_cm-1": "119 139 162 198 259 328 353 363 418 424 500 600 828 896 920 988 1049 1132 1212 1335 1355 1408 1424 2896 2949 2972 2989", "poses_and_their_eV_above_it_on_the_structures_mesh": [["C to 3 Mo (×3); C to 2 Mo", 0.0], ["C to 3 Mo; C to 4 Mo; C to 1 Mo; C to 2 Mo", 0.19], ["C to 4 Mo (×2); C to 3 Mo (×2); H to 1 Mo", 0.34], ["C to 4 Mo; C to 3 Mo (×2); C to 1 Mo (×2); H to 1 Mo", 0.36], ["C to 4 Mo; C to 3 Mo (×3)", 0.44]], "structure_Å": "C1 0.00 0.00 0.36; C2 -1.02 -0.94 0.65; C3 -1.69 -1.70 1.68; H4 -1.42 -1.53 2.73; C5 -2.74 -2.68 1.33; C6 -3.38 -3.46 2.46; H7 -4.14 -4.17 2.08; H8 -3.90 -2.79 3.16; H9 -2.64 -4.06 3.02; Mo(s) -1.09 -0.44 -1.47; Mo(s) -0.12 2.03 -0.65; Mo(s) 1.82 0.11 -0.64; Mo(s) -3.28 -1.01 0.08; Mo(s) -1.01 -3.15 0.01; Mo(s) -3.99 -3.54 -0.64"}, "run_times": ["a search for a fragment's poses with the learned potential PET-MAD (75 atoms): 665 s on 16 vCPUs (AMD EPYC).", "relaxations with a learned potential, and not DFT (75 atoms): 21 s on one shared H100.", "rev-vdW-DF2 relaxation of a slab, 6 runs (66 to 75 atoms): 29 to 466 s each on 16 vCPUs (AMD EPYC, Intel Xeon).", "rev-vdW-DF2 single point on a slab, with a search for lower electronic states, 3 runs (66 to 75 atoms): 16 to 1,202 s each on 16 vCPUs (AMD EPYC, Intel Xeon).", "r²SCAN+rVV10 single point on a slab, with a search for lower electronic states, 2 runs (66 to 75 atoms): 117 to 178 s each on 16 vCPUs (AMD EPYC).", "optB88-vdW single point on a slab, with a search for lower electronic states, 2 runs (66 to 75 atoms): 36 to 129 s each on 16 vCPUs (AMD EPYC, Intel Xeon).", "RPBE single point on a slab, with a search for lower electronic states, 2 runs (66 to 75 atoms): 34 to 44 s each on 16 vCPUs (AMD EPYC).", "rev-vdW-DF2 force constants of an adsorbate by finite differences in the DFT code, 2 runs (75 atoms): 523 to 1,621 s each on 16 vCPUs (Intel Xeon)."]}